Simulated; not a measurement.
{"formula": "La4MgGa", "space_group": "Pm", "property": "magnetic ground state among collinear orders", "method": {"name": "r²SCAN", "program": "dft", "known_error": "On metals with no moment on V to Ni or in an f shell in our tests, it told rightly whether a magnet has a net moment or is an antiferromagnet in 4 of 7, gave moments to 7 of 18 that have no magnetic order, and made weak magnets' moments several times too large. Its competing phases and elements may have used any of our builds. Put on one zero, their energies agreed within 0.13 meV per atom in nine of ten, but about one magnetic run in fifty ended in another state."}, "notes": ["The moments are spins alone, and a site's is that within a sphere whose radius is about 0.4 of its atom's shortest bond.", "A label such as La3 counts that element's sites, in the structure's order.", "The polarisation is averaged over about 0.1 eV."], "caution": "Some of these results are doubtful; see the notes after them.", "structure": {"cell": {"a": 3.768, "b": 5.506, "c": 8.887, "beta": 99.46}, "sites": [["La", "1a", 0, 0, 0], ["La", "1a", 0.3212, 0, 0.691], ["La", "1b", 0.1764, 0.5, 0.2253], ["La", "1b", 0.906, 0.5, 0.6159], ["Mg", "1a", 0.6873, 0, 0.359], ["Ga", "1b", 0.5207, 0.5, 0.9158]], "relaxed_in": "r²SCAN", "starting_structure": "a calculated one from the Alexandria database"}, "values": {"magnetic_order": "ferromagnetic", "kind_of_order_is_decided_in_this_method": false, "net_moment_μB_per_formula_unit": 0.64, "magnetisation_T": 0.041, "site_moments_μB": {"La3": 0.15, "La4": 0.05, "Mg": 0.06}, "spin_polarisation_at_fermi_level_percent": 0, "list_of_orders": [{"order": "parallel spins (0.1 μB on La)", "energy_meV_per_magnetic_atom": 0}, {"order": "no moments", "energy_meV_per_magnetic_atom": 15.3}]}, "ground_state": {"method": "r²SCAN", "program": "dft", "energy_above_hull_meV_per_atom": 84}, "notes_on_the_results": {"notes": ["A second start reached a lower form with another magnetic state, so the kind of order isn't decided.", "By their coarse meshes of k-points, the list's energies can be several meV off.", "Started from a learned potential's guess instead, DFT relaxes the crystal into another form, with space group Amm2 and 32.04 Å³ per atom, which is 31 meV per atom lower, and which the energy above the hull doesn't count. That form has no moments.", "The magnetic order is undecided, since a rougher run with opposed spins, which are slight within the atomic spheres, ended near or below parallel spins and wasn't followed up. The values are for the lowest of the other states. DFT often gives a metal weak moments that the real one lacks, so this one's may not be real.", "No state is clearly lower than this one, of those found from 13 collinear starts. The list's distances and energies, per magnetic atom, are from rougher runs with fewer k-points, on the structure relaxed from parallel spins. With the two compared states relaxed and with the full k-points, the best other state lies 10.7 meV per magnetic atom higher. Most of the moment lies outside the spheres of the atoms that count as magnetic, so these energies aren't couplings between those atoms' spins. One rougher run, whose opposed spins are slight within the atomic spheres, ended 1.3 meV per magnetic atom below parallel spins, and isn't counted among the other states. So parallel spins may lead by less or not at all. The atoms that count as magnetic here are 1/4 of the La."]}}